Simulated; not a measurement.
{"formula": "Ag2Ga2Te3Se", "space_group": "C2", "property": "point defect", "of": {"defect": "Ga vacancy"}, "method": {"name": "r²SCAN+rVV10 supercell at one k-point, searched from several starting structures in PBEsol, corrected for its size, and set against HSE06's band edges", "program": "VASP 6.6.1, with our DFT code for the band edges and the permittivity, and pydefect 0.10.1 for the correction", "known_error": "This sort of defect wasn't checked systematically, but donors' levels deeper than 0.1 eV were 0.4 eV from measured ones on average, and anion vacancies' 0.6 eV; formation energies were 0.5 eV off for Schottky and Frenkel pairs, nearly all in halides, and a like calculation of neutral oxygen vacancies was 0.8 eV off."}, "notes": ["Charges from +1 to −3 were calculated, in a supercell of 48 atoms whose images lie 11.6 Å apart. There, at one mean-value k-point, away from Γ, VASP relaxed 36 defect structures with PBEsol, and then, with r²SCAN+rVV10, the best at each charge that the defect held. A relaxation stops, often at its first step in the second functional, once it is predicted to gain under 4 meV more in the first or 8 meV in the second, and that gain is counted. One that runs out of steps may have up to 50 meV left. The size correction (after Kumagai and Oba) uses a static permittivity of 11.6 to 12.0 by axis.", "The remaining notes are on the crystal's structure and ground state.", "r²SCAN+rVV10 puts Cu's and Ag's filled d levels too high, so such a compound's gap is typically 0.6 to 1.1 eV too narrow, and can close.", "With spin–orbit coupling a gap in r²SCAN+rVV10 is usually too narrow, so it needn't be nearer the real one than the gap without."], "caution": "Some of these results are doubtful; see the notes after them.", "structure": {"cell": {"a": 13.197, "b": 6.291, "c": 6.198, "beta": 117.02}, "sites": [["Ag", "4c", 0.1179, 0, 0.857], ["Ga", "4c", 0.1218, 0.4778, 0.3822], ["Te", "2a", 0, 0.7118, 0], ["Te", "4c", 0.2499, 0.7345, 0.7341], ["Se", "2b", 0, 0.2663, 0.5]], "relaxed_in": "r²SCAN+rVV10", "starting_structure": "a calculated one from the Open Quantum Materials Database"}, "values": {"host_band_gap_eV": 1.26, "stable_charges": [-1, -2, -3], "further_charges_may_be_stable": true, "transition_levels": [{"charges": "-1/-2", "above_valence_band_eV": 0.37, "below_conduction_band_eV": 0.89}, {"charges": "-2/-3", "above_valence_band_eV": 0.74, "below_conduction_band_eV": 0.52}], "formation_energy_with_fermi_level_at_valence_band_top_eV": {"-1": 2.42, "-2": 2.79, "-3": 3.53}, "formation_energy_with_fermi_level_in_mid_gap_eV": 1.53, "growth_for_these_energies": {"favours_the_defect": "most", "chemical_potentials_from_elements_at_0_K_eV": {"Ga": -1.08}, "in_equilibrium_with": ["the phases into which the crystal would decompose, in its place", "elemental Te", "solid Ag₂Te from the Materials Project", "solid AgGaTe₂ from the Materials Project"]}, "opposite_growth": {"chemical_potentials_from_elements_at_0_K_eV": {"Ga": -0.72}, "in_equilibrium_with": ["the phases into which the crystal would decompose, in its place", "elemental Ag", "solid Ag₂Te from the Materials Project", "solid AgGaTe₂ from the Materials Project"], "adds_to_formation_energy_eV": 0.37}, "unpaired_electrons": {"-1": null, "-2": 1, "-3": 0}}, "ground_state": {"method": "r²SCAN+rVV10", "program": "our DFT code", "energy_above_hull_meV_per_atom": 9, "magnetic_order": "none"}, "notes_on_the_results": {"notes": ["Aligned by the mean electrostatic potential, HSE06's valence-band top lies 0.28 eV below r²SCAN+rVV10's, and its conduction-band bottom 0.23 eV above r²SCAN+rVV10's, whose gap is 0.75 eV with the supercell's settings. These values leave out spin–orbit coupling, which narrows the ground state's gap by 0.14 eV. Unless it is said below, a deep level stays put while those edges move, so its depth changes by that edge's shift.", "At a charge of −1 and −2 the hole has a wide orbital made of the band's own states, so that hole's energy is counted from the valence-band top, and moves with it from r²SCAN to HSE06.", "At a charge of −3, its nearest Se (at first 2.44 Å away) moves about 0.1 Å inwards, and its 3 nearest Te (at first 2.62 Å away) move about 0.25 Å inwards. At a charge of −2, with one unpaired electron and 37% of the atoms' spin on two Te, its nearest Se (at first 2.44 Å away) moves about 0.15 Å inwards, and its 3 nearest Te (at first 2.62 Å away) move about 0.3 Å inwards. At a charge of −1, its nearest Se (at first 2.44 Å away) moves about 0.15 Å inwards, and its 3 nearest Te (at first 2.62 Å away) move about 0.3 Å inwards. At a charge of +1, one Te atom nearby moves 1.6 Å towards the site, and then has 1 Ga at 2.88 Å, 2 Te at 2.88 to 2.92 Å and 1 Se at 3.37 Å.", "These energies put the crystal 9 meV per atom above its competing phases of other formulas, which is within the functional's error, so it is taken as level with them, which narrows the chemical potentials' range or fixes them.", "The following capture's numbers are only for information, and aren't settled, since a carrier has a wide orbital, which so small a cell confines. At a charge of −3 the defect can capture a hole from the valence-band top, which frees 0.74 eV. The atoms then move, by 2.9 amu^½ Å in mass-weighted distance, and give 0.10 eV to phonons, so the emission peaks at 0.64 eV. Of that relaxation, 0.04 eV is the correction for the cell's size, mostly for the ions' polarisation beyond it. The motion and its forces are only those within the cell. They relax too little within the cell for the phonons' energy to be told from noise, but by a classical estimate the band is 0.17 eV wide at half its height at 300 K. As it came, that energy is 16 meV, for a Huang–Rhys factor of 6.1, which is only for information. The two states' parabolas cross 1.0 eV up, which is the classical barrier to capture without light. Any error in HSE06's gap passes into these energies.", "At a charge of −1 or above, the vacancy's holes can bond the anions around it in many ways. So further starting structures brought those anions together, or moved one towards the empty site. The most promising new structures, if any, were also relaxed in r²SCAN+rVV10, and count where it finds them clearly lower. A still lower one isn't ruled out. The spin isn't settled, since with two unpaired electrons the charge of −1 lies only about 0.03 eV higher than with none.", "The energy at a charge of +1 turns on whether one of its orbitals shifts with a band edge from r²SCAN to HSE06, so neither that nor its levels are settled. With the Fermi level at the conduction-band bottom, Ag on Ga's site and a distant vacancy of Ag together cost 0.8 eV less, so there this vacancy may turn into such a pair. Whether a charge more positive than −1 is stable isn't known, since that turns on an energy that this method can't give.", "These numbers aren't settled, and are only for information. With the Fermi level at the valence-band top, the formation energy came out at 2.04 eV at a charge of +1 and 2.36 eV at 0. Counted from the valence-band top, the runs put the level (+1/−1) at 0.19 eV.", "With the Fermi level less than 0.08 eV below the conduction-band bottom its energy is below zero, so it would form until it had pushed the Fermi level back.", "The size correction reaches 1.7 eV, so the energy at a charge of −3 is less sure. Each charge's spin was chosen at a k-point that splits degenerate levels, and in PBEsol unless another came close there, so a higher one may be the true one. Only the nearest neighbours are listed, so longer bonds may be left out."]}, "run_times": {"this_property": ["Our DFT code, r²SCAN single point, 2 runs (8 atoms): 12 s (48 k-points) and 27 s (180 k-points) on 4 vCPUs (AMD EPYC).", "Our DFT code, r²SCAN single point with band energies (8 atoms, 120 k-points, bands at 157 k-points): 16 s on 16 vCPUs (AMD EPYC).", "Our DFT code, r²SCAN single point with band energies, 2 runs (8 atoms): 22 s (120 k-points, bands at 5 k-points) and 23 s (75 k-points, bands at 4 k-points) on 4 vCPUs (AMD EPYC).", "Our DFT code, HSE06 single point with band energies (8 atoms, 75 k-points, bands at 1 k-point): 2.2 min on 16 vCPUs (AMD EPYC).", "Our DFT code, HSE06 single point (8 atoms, 75 k-points): 2.1 min on 16 vCPUs (AMD EPYC).", "Our DFT code, r²SCAN DFPT Γ-point phonons, permittivity and Born charges with their ground state (8 atoms, 180 k-points, further k-points of its own for the field's response): 4.6 min on 16 vCPUs (AMD EPYC).", "pydefect, finite-size charge corrections, 40 runs: 2 to 3 s each on 4 vCPUs (AMD EPYC), summing to 1.8 min.", "Its runs, timed or not, include those on the perfect crystal, and any on an element, but not those behind its hull of competing phases."]}}